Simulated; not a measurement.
{"formula": "Ta4NbRu", "space_group": "P4/mmm", "property": "relaxed structure and formation energy", "method": {"name": "r²SCAN", "program": "dft", "known_error": "On alloys and other crystals with few anions or none in our tests, it missed measured formation enthalpies by 0.05 eV per atom and volumes by 1.5% on average. Its competing phases and elements may have used any of our builds. Put on one zero, their energies agreed within 0.13 meV per atom in nine of ten, but about one magnetic run in fifty ended in another state."}, "notes": ["A learned potential took the relaxation's first steps, and DFT finished it. No distortion of lower symmetry was looked for, except any that an order of spins or orbitals brings, so the crystal may be unstable against one.", "The values with spin–orbit coupling rest on a further run, with no atom moved. All the others leave it out.", "The hull is built from a list of measured and predicted phases of these elements, in the same method. Most of those were relaxed by a learned potential and then loosely by DFT, which in a few left the potential's cell as it was.", "In our tests the cohesive energies of 22 transition metals missed by 0.4 eV per atom on average, and a compound carries its elements' errors in proportion.", "The states at the Fermi level are averaged over about 0.1 eV.", "A label such as Ta1 counts that element's sites, in the structure's order.", "The formation energy is relative to bcc Ta, bcc Nb and hcp Ru."], "structure": {"cell": {"a": 3.22, "c": 9.928}, "sites": [["Ta", "2g", 0, 0, 0.3415], ["Ta", "2h", 0.5, 0.5, 0.1687], ["Nb", "1a", 0, 0, 0], ["Ru", "1d", 0.5, 0.5, 0.5]], "relaxed_in": "r²SCAN", "before_relaxation": {"source": "a calculated one from the Alexandria database", "space_group": "P4/mmm", "cell": {"a": 3.243, "c": 9.937}, "sites": [["Ta", "2g", 0, 0, 0.3411], ["Ta", "2h", 0.5, 0.5, 0.1686], ["Nb", "1a", 0, 0, 0], ["Ru", "1d", 0.5, 0.5, 0.5]]}}, "values": {"formation_energy_eV_per_atom": -0.213, "energy_above_hull_meV_per_atom": 26, "cohesive_energy_eV_per_atom": 7.64, "band_gap_eV": 0.0, "states_at_fermi_level_per_eV_per_atom": 0.69, "unenhanced_sommerfeld_coefficient_mJ_per_K2_per_mol_of_atoms": 1.63, "density_g_per_cm3": 14.8, "volume_Å3_per_atom": 17.16, "magnetic_order": "none", "formation_energy_with_spin_orbit_eV_per_atom": -0.22, "band_gap_with_spin_orbit_eV": 0.0, "states_at_fermi_level_with_spin_orbit_per_eV_per_atom": 0.71, "dimensions_of_bonding": 3, "is_polar": false, "nearest_neighbours_Å": {"Ta–Ru": 2.77, "Ta–Nb": 2.83}, "neighbours": {"Ta1": "4 Ru at 2.77 Å, 9 Ta (4 at 2.85, 1 at 3.15 and 4 at 3.22 Å) and 1 Nb at 3.39 Å", "Ta2": "4 Nb at 2.83 Å, 9 Ta (4 at 2.85, 4 at 3.22 and 1 at 3.35 Å) and 1 Ru at 3.29 Å", "Nb": "10 Ta (8 at 2.83 and 2 at 3.39 Å) and 4 Nb at 3.22 Å", "Ru": "10 Ta (8 at 2.77 and 2 at 3.29 Å) and 4 Ru at 3.22 Å"}, "lowest_mixture_of_other_formulas": [{"formula": "Ta5Ru", "space_group": "C2/m", "share_of_atoms": 0.545, "formation_energy_eV_per_atom": -0.229, "structure_is_from": "Alexandria"}, {"formula": "Ta4Nb4Ru", "space_group": "I4/mmm", "share_of_atoms": 0.273, "formation_energy_eV_per_atom": -0.165, "structure_is_from": "Alexandria"}, {"formula": "Ta2NbRu", "space_group": "P4/mmm", "share_of_atoms": 0.182, "formation_energy_eV_per_atom": -0.313, "structure_is_from": "OQMD"}], "energy_above_that_mixture_meV_per_atom": 14}, "notes_on_the_results": {"notes": ["The crystal lies 26 meV per atom above another structure of this formula, one built by analogy with a form of Ta₄NbRh, in space group Cmmm. That structure has a formation energy of −0.239 eV per atom and 17.1 Å³ per atom, and is listed with 6 atoms in its primitive cell. On its own mesh of k-points, that structure's gap is zero in r²SCAN.", "The relaxed crystal is itself among the listed phases, one from Alexandria.", "No lower state came from starting with parallel or opposed spins."]}, "run_times": {"relaxation_and_ground_state": ["The learned potential PET-MAD, first guess at the structure, which DFT may not use (6 atoms): 17 s on 4 vCPUs (AMD EPYC).", "r²SCAN single point, 20 runs: from 5 s (6 atoms, 324 k-points, light settings) to 25 s (12 atoms, 200 k-points, spin-polarised, light settings) on 4 vCPUs (Intel Xeon), summing to 4.5 min.", "r²SCAN relaxation (6 atoms, 384 k-points, 5 steps): 19 s on 4 vCPUs (Intel Xeon).", "r²SCAN relaxation (6 atoms, 864 k-points, 5 steps): 5 s on 16 vCPUs (AMD EPYC).", "r²SCAN single point with band energies (6 atoms, 432 k-points, bands at 211 k-points): 16 s on 4 vCPUs (Intel Xeon).", "r²SCAN single point with density of states (6 atoms, 243 k-points, 1,944-point k-mesh for the density of states): 12 s on 4 vCPUs (Intel Xeon).", "r²SCAN+SOC single point with density of states (6 atoms, 243 k-points, 1,944-point k-mesh for the density of states): 22 s on 16 vCPUs (Intel Xeon).", "Together these used 29 vCPU-minutes."]}}